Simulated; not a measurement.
{"title": "HF breaking the Si–N back bond of (*N)₂SiF₂, on β-Si₃N₄(10-10) with 4.5 NH₂ and 4.5 NH per nm² (after 1 HF)", "sort": "cleavage of a back bond", "process": "chemical etching, by neutral molecules or atoms in a vacuum, with no ions, light or solvent", "equation": "(*N)₂SiF₂ + HF(g) → (*N)SiF₃ + *NH", "notation": "A star marks an atom that is bound to the rest of the solid, a dot a dangling bond, and (g) one molecule or atom in the gas.", "surface": "β-Si₃N₄(10-10) with 4.5 NH₂ and 4.5 NH per nm². On the reacting Si atom, F took the place of NH₂. The surface had already been through (*N)₃SiF + HF(g) → (*N)₂SiF₂ + *NH. Each earlier step gave the lowest such product that a search found, whatever its barrier.", "molecules": ["HF, hydrogen fluoride"], "series": [{"series": "A molecule breaks one of a surface atom's bonds (the proton's relay: none; the surface: β-Si₃N₄(10-10) with 4.5 NH₂ and 4.5 NH per nm²; the site: 1; the bond: to *N (a back bond); the atom's end groups: F₂; the atom's bonds to the solid: 2; the earlier steps: 1 × HF)", "what_changes": "the etchant", "here": "HF"}, {"series": "A molecule breaks one of a surface atom's bonds (the etchant: HF; the surface: β-Si₃N₄(10-10) with 4.5 NH₂ and 4.5 NH per nm²; the site: 1; the bond: to *N (a back bond); the atom's end groups: F₂; the atom's bonds to the solid: 2; the earlier steps: 1 × HF)", "what_changes": "the proton's relay", "here": "none"}, {"series": "A molecule breaks one of a surface atom's bonds (the etchant: HF; the proton's relay: none; the atom's end groups: F₂; the atom's bonds to the solid: 2; the earlier steps: 1 × HF; the kind of bond: one to the solid)", "what_changes": "the surface and its site, and where an atom has unlike bonds the one that breaks", "here": "β-Si₃N₄(10-10) with 4.5 NH₂ and 4.5 NH per nm²; site 1; (*N)₂SiF₂; bond to *N (a back bond)"}, {"series": "A molecule breaks one of a surface atom's bonds (the etchant: HF; the proton's relay: none; the surface: β-Si₃N₄(10-10) with 4.5 NH₂ and 4.5 NH per nm²; the site: 1; the atom's end groups at first: F; the kind of bond: one to the solid; the earlier steps' gas: HF)", "what_changes": "the number of earlier steps on that atom", "here": "1, (*N)₂SiF₂, bond to *N (a back bond)"}], "method": {"slab": "The slab was cut from the bulk crystal, with six planes of Si. Its lowest layers are held at the bulk's places, and their cut bonds are capped with H. Its top was annealed with the learned potential PET-MAD-S 1.6, and r²SCAN+rVV10 then chose among several forms. For this record DFT relaxed all but the 48 held atoms of the slab's 120 (Si₃₆N₅₃H₂₉F₂), in a periodic cell of 11.56 by 11.56 Å at 98° (1.32 nm²) that is 25 Å high. The cell's sides and the held atoms' places were set beforehand, with our DFT code, another plane-wave PAW code.", "dft": "Plane-wave PAW DFT in VASP 6.6.1, with a cutoff of 500 eV, the Γ point alone, Gaussian smearing of 0.01 eV and a dipole correction. Each gas is one molecule in a box, at the same cutoff. The PAW datasets are VASP's F_GW_new, H_GW, N_GW_new and Si, whose projectors are applied in real space on slabs. Structures were converged on r²SCAN+rVV10's own forces, to 0.03 eV/Å unless a doubt says otherwise, by our optimiser, in which a learned potential only chooses the next point. Each energy is then a single point from a fresh start, with its total moment held at a whole number. Where a closed shell on a slab had orbitals that polarise easily, or a narrow gap, a start with opposed moments was tried too, and a triplet if that won, if the gap was narrow or, in r²SCAN+rVV10, if one atom had filled and empty levels close together. A molecule with a small gap was tried at other total moments. Other methods began from r²SCAN+rVV10's moments, and on a slab kept an open shell's total. The lowest state is given, and that search can miss a lower one. The values in HSE06-D3(BJ), rev-vdW-DF2 and RPBE are such single points on r²SCAN+rVV10's structures, and not those methods' own minima or saddles. RPBE has no dispersion term, so can put a state that dispersion binds, as it does a large adsorbed molecule, far too high. Short launches in RPBE start each run, seed its spins, and print the charges of r²SCAN+rVV10's orbitals, which they then hold still. Their energies and forces, of which VASP can warn, aren't used. HSE06's exact exchange is on VASP's coarser grid (PRECFOCK = Fast), which by an estimate puts about 1% of such cases off by 0.02 to 0.05 eV, or over 10% of a small value.", "search": "Paths were searched with the potential PET-MAD (PET-MAD-S 1.6, learned from r²SCAN without spin), with D3(BJ) added. From 2 choices of reacting atoms it relaxed 174 poses with the bonds half made, tried to climb from 3 of them to saddles, and drove the bonds from 16 other starts, and found 12 paths, repeats included. 5 of the lowest paths were then tried in DFT. The record gives one that runs downhill from the gas if there is one, and otherwise the lowest, preferring those without side reactions. Each saddle has a negative curvature in DFT, and was followed down on both sides. A lower path, or another reaction altogether, may exist. Any barrier between the gas and the path's start wasn't searched for in DFT. Beside those counts, a second search from 22 new starts, with another learned potential, offered DFT one further path. The lowest product was also sought by a second search, from new starts. Adsorbed forms were then sought again, by 114 relaxations on PET-MAD, this time also keeping those in which a proton passes to a base. Some began on the nearby NH₂ groups, which was only tried for hydrogen halides. DFT relaxed none of the new forms.", "clusters": "A value “on a cluster” is the slab's in HSE06-D3(BJ), plus the named method's less HSE06-D3(BJ)'s on H14F3N5Si4, which is cut from each structure around the reacting atoms, with H on its 11 cut bonds. A gas is its own cluster. Those runs are PySCF's, all-electron and scalar-relativistic (X2C), with density fitting and no counterpoise correction. The functionals are in x2c-TZVPPall with added diffuse functions, and the VV10 and rVV10 terms are evaluated on densities that were converged without them. Whatever the cluster leaves out, such as most of a molecule's binding by dispersion, stays the hybrid's. As a test of the cut, the change from r²SCAN+rVV10 to HSE06-D3(BJ) in the barrier differs by 0.00 eV between cluster and slab, or 0% of that value. In six steps of deposition, ωB97M-V's values on a cluster lay a mean 0.07 eV (6%) from its values on the whole slab in our DFT code, mostly binding more, and 0.19 eV (25%) for one adsorption.", "zero_point_terms": "They are harmonic, from the vibrations of 9 atoms at and around the reacting bonds, with all the others held. DFT's are from central differences of 0.03 Å, which soften the turning of an X–H, so that a free H₂'s or HF's reads up to about 200i cm⁻¹. "}, "known_errors": ["Where 17 saddles from the same search were set against experiments, mostly for small molecules on silicon and metals, r²SCAN+rVV10's energy from the gas was off by 0.38 eV on average (70% of their mean size), and too low in 16. Against seven measured activation energies of eliminations from silanes, halodisilanes and germanes in the gas, r²SCAN+rVV10 with zero-point terms was off by 0.18 eV on average (8%), and missed our mark on the changes between like reactions (0.28 eV off, or about 100% of their mean size). On those molecules ωB97M-V (7%) and CCSD(T) (5%) met our marks. The highest step of one atom's removal didn't predict the measured activation energies of eight whole etches of Si and SiO₂, and missed our mark. Three of those, all by halogens or their atoms, had a stage for which no path to a stable product was found, and the other five were off by 0.8 eV on average (about 80%). These checks, and any counts of repeated searches, are from calculations in our DFT code, another code. The quickest 26 of 28 steps that were searched afresh in both codes had the same sort of outcome, though in one a search found only a part of the path. Their r²SCAN+rVV10 barriers and other energies differed by a mean 0.018 eV (under 2%), and by at most 0.05 eV but for two reaction energies (0.13 and 0.28 eV), whose searches probably found different products. The other 2 weren't compared.", "In a random 44 steps with a whole barrier, a harder search from another seed moved that by a mean 0.04 eV (3%), and lowered no highest saddle by over 0.05 eV, but in two it found only a barrier 0.3 or 0.5 eV (5 or 48%) higher. Of eight with a partial or stray path, it lowered one by 1.05 eV (75% of those barriers' mean). Of 11 with no barrier, it gave a saddle in one. ", "Energies are electronic ones, extrapolated to no smearing, with no zero-point, thermal or entropy terms and no spin–orbit coupling. They hold for this slab and coverage, and the slab's size wasn't varied for this case.", "A lower adsorbed form may still lie nearby. ", "A surface that earlier steps prepared may not be in its lowest form. "], "reacting_bonds": {"mechanism_searched": "The reacting Si atom gains F, and the N atom from which it parts gains H.", "site_and_mechanism": "directly", "bonds_to_form": ["Si79–F121", "N67–H122"], "bonds_to_break": ["F121–H122", "Si79–N67"]}, "outcome": "One saddle was found on the path.", "values": [{"quantity": "barrier", "definition": "The energy of the saddle less that of the adsorbed complex. The path itself starts 0.26 eV above the latter, and no barrier between those two was calculated.", "eV": {"r²SCAN+rVV10": 1.86, "HSE06-D3(BJ)": 1.98, "rev-vdW-DF2": 1.77, "RPBE": 1.83, "ωB97M-V on a cluster": 1.94}, "agreement": "The slab's 3 methods with dispersion span 0.21 eV, or 11% of r²SCAN+rVV10's value.", "zero_point_term_to_add_eV": {"r²SCAN+rVV10": -0.04}}, {"quantity": "saddle's energy from the gas", "definition": "The energy of the saddle less that of the reactants apart. It's negative where the saddle lies below the gas's level.", "eV": {"r²SCAN+rVV10": 0.93, "HSE06-D3(BJ)": 1.11, "rev-vdW-DF2": 0.88, "RPBE": 1.27, "ωB97M-V on a cluster": 1.12}, "agreement": "The slab's 3 methods with dispersion agree on the sign, and span 0.23 eV, or 25% of r²SCAN+rVV10's value. RPBE, without dispersion, has the same sign as r²SCAN+rVV10.", "zero_point_term_to_add_eV": {"r²SCAN+rVV10": 0.02}}, {"quantity": "reverse barrier", "definition": "The energy of the saddle less that of the path's end.", "eV": {"r²SCAN+rVV10": 2.05, "HSE06-D3(BJ)": 2.15, "rev-vdW-DF2": 1.8, "RPBE": 1.91, "ωB97M-V on a cluster": 2.15}, "agreement": "The slab's 3 methods with dispersion span 0.35 eV, or 17% of r²SCAN+rVV10's value.", "zero_point_term_to_add_eV": {"r²SCAN+rVV10": -0.11}}, {"quantity": "adsorption energy", "definition": "The energy of the adsorbed complex less that of the reactants apart. It's negative where the gas binds, before it reacts. Only places near the reacting sites were searched.", "eV": {"r²SCAN+rVV10": -0.93, "HSE06-D3(BJ)": -0.87, "rev-vdW-DF2": -0.89, "RPBE": -0.56, "ωB97M-V on a cluster": -0.82}, "agreement": "The slab's 3 methods with dispersion agree on the sign, and span 0.06 eV, or 6% of r²SCAN+rVV10's value. RPBE, without dispersion, has the same sign as r²SCAN+rVV10.", "zero_point_term_to_add_eV": {"r²SCAN+rVV10": 0.06}}, {"quantity": "reaction energy", "definition": "The energy of the path's end less that of the reactants apart. It's negative where the step releases energy. The product is the minimum in which this path ends, and may not be the lowest.", "eV": {"r²SCAN+rVV10": -1.12, "HSE06-D3(BJ)": -1.04, "rev-vdW-DF2": -0.92, "RPBE": -0.65, "ωB97M-V on a cluster": -1.03}, "agreement": "The slab's 3 methods with dispersion agree on the sign, and span 0.20 eV, or 18% of r²SCAN+rVV10's value. RPBE, without dispersion, has the same sign as r²SCAN+rVV10.", "zero_point_term_to_add_eV": {"r²SCAN+rVV10": 0.13}}, {"quantity": "reaction energy to the lowest product found", "definition": "The same equation's energy, to the lowest product of a separate search over sites and conformers, which a learned potential proposed and DFT relaxed. No path to that product was calculated. This case's series take this value. Its route or site: directly. In it N67 is bonded to H122, Si80 and Si49; Si79 is bonded to F118, F119, F121, N69 and N104; F121 is bonded to Si79; H122 is bonded to N67. The lowest product also has Si79–N104 formed, which its energy includes.", "eV": {"r²SCAN+rVV10": -1.26, "HSE06-D3(BJ)": -1.17, "rev-vdW-DF2": -1.06, "RPBE": -0.79}, "agreement": "The slab's 3 methods with dispersion agree on the sign, and span 0.20 eV, or 16% of r²SCAN+rVV10's value. RPBE, without dispersion, has the same sign as r²SCAN+rVV10."}], "rate_constants": {"about": "log₁₀ of rates in s⁻¹ over one saddle at one site, by harmonic transition-state theory. Each takes its method's energies, and r²SCAN+rVV10's quantum vibrations of the atoms that the zero-point terms cover, with those under 50 cm⁻¹ raised to that. The spread is that of the methods with dispersion. It isn't the whole error, since tunnelling, other paths, anharmonic motion and the other atoms' entropy are left out. None is given where a barrier is too low for the theory, or from a molecule that the method binds by under 3kT. They haven't been checked against measurements, and aren't rates of growth or etching.", "tables": [{"of": "From the gas over the saddle. It's for a free site and an ideal gas at 1 Torr, and holds while adsorbed molecules mostly desorb again. None is given where they would mostly fill the site.", "rates": [{"celsius": 250, "log10_per_second": {"r²SCAN+rVV10": -6.6, "HSE06-D3(BJ)": -8.4, "rev-vdW-DF2": -6.2, "RPBE": -9.9, "ωB97M-V on a cluster": -8.5}, "spread_in_decades": 2.3}, {"celsius": 600, "log10_per_second": {"r²SCAN+rVV10": -3.0, "HSE06-D3(BJ)": -4.1, "rev-vdW-DF2": -2.8, "RPBE": -5.0, "ωB97M-V on a cluster": -4.1}, "spread_in_decades": 1.3}]}, {"of": "From the adsorbed complex over the saddle. The molecule can desorb instead, so this doesn't rank gases by how readily they react.", "rates": [{"celsius": 25, "log10_per_second": {"r²SCAN+rVV10": -18.7, "HSE06-D3(BJ)": -20.8, "rev-vdW-DF2": -17.2, "RPBE": -18.2, "ωB97M-V on a cluster": -20.0}, "spread_in_decades": 3.6}, {"celsius": 250, "log10_per_second": {"r²SCAN+rVV10": -5.5, "HSE06-D3(BJ)": -6.7, "rev-vdW-DF2": -4.6, "RPBE": -5.2, "ωB97M-V on a cluster": -6.2}, "spread_in_decades": 2.1}, {"celsius": 600, "log10_per_second": {"r²SCAN+rVV10": 1.6, "HSE06-D3(BJ)": 0.8, "rev-vdW-DF2": 2.1, "RPBE": 1.7, "ωB97M-V on a cluster": 1.1}, "spread_in_decades": 1.3}]}, {"of": "Backwards from the path's end over the saddle. ", "rates": [{"celsius": 25, "log10_per_second": {"r²SCAN+rVV10": -20.3, "HSE06-D3(BJ)": -22.1, "rev-vdW-DF2": -16.2, "RPBE": -18.1, "ωB97M-V on a cluster": -22.1}, "spread_in_decades": 5.9}, {"celsius": 250, "log10_per_second": {"r²SCAN+rVV10": -6.1, "HSE06-D3(BJ)": -7.2, "rev-vdW-DF2": -3.8, "RPBE": -4.9, "ωB97M-V on a cluster": -7.1}, "spread_in_decades": 3.4}, {"celsius": 600, "log10_per_second": {"r²SCAN+rVV10": 1.4, "HSE06-D3(BJ)": 0.8, "rev-vdW-DF2": 2.8, "RPBE": 2.2, "ωB97M-V on a cluster": 0.8}, "spread_in_decades": 2.0}]}]}, "states": {"about": "All of these are r²SCAN+rVV10's, unless a key names another method. An atom's number is its place in the cell, and a bonded neighbour is any atom within about 1.3 times the sum of the covalent radii, which at a saddle can be a mere contact. Energies count from the surface before the step, with any arriving gas far away. An imaginary wavenumber is from DFT's curvature along a direction that the optimiser's model gave, so its size is roughly a lower limit. Stiff vibrations are the harmonic ones above 1300 cm⁻¹, of the atoms around the reacting bonds alone. A slab's gap and edges are those of the whole thin slab at its k-points, surface states and underside included, so they aren't the material's own. Where a molecule has no bound empty level, its LUMO is a state of its box. The dipole is the whole cell's, and is positive where its positive end is on top. Bader's charges are from VASP's smooth valence density, in basins that critic2 found, and in tests lay up to 0.23 e from those of our DFT code (about 6% of Si's, and 10% of H's). ", "in_order": [{"state": "the surface before the step", "is": "a minimum", "lengths_Å": {"Si79–N67": 1.72}, "bonded_neighbours_Å": {"N67": "Si79 1.72, Si80 1.74, Si49 1.76", "Si79": "F119 1.59, F118 1.61, N69 1.72, N67 1.72"}, "bader_charges_e": {"N67": -2.31, "Si79": 3.17}, "gap_eV": {"r²SCAN+rVV10": 4.1, "HSE06-D3(BJ)": 4.73}, "band_edges_from_the_vacuum_eV": {"r²SCAN+rVV10": {"highest_filled": -4.94, "lowest_empty": -0.83}, "HSE06-D3(BJ)": {"highest_filled": -5.59, "lowest_empty": -0.86}}, "dipole_e_Å": 0.46}, {"state": "the arriving gas", "is": "a molecule of HF", "lengths_Å": {"F121–H122": 0.92}, "stiff_vibrations_per_cm": [4055], "bonded_neighbours_Å": {"F121": "H122 0.92", "H122": "F121 0.92"}, "bader_charges_e": {"F121": -0.77, "H122": 0.77}, "homo_lumo_gap_eV": {"r²SCAN+rVV10": 9.72, "HSE06-D3(BJ)": 10.73}}, {"state": "the adsorbed complex", "is": "a minimum off the path, the lowest that was found with the gas whole, which may lie at another site", "energy_eV": -0.93, "lengths_Å": {"F121–H122": 1.01, "H122–N104": 1.55, "H122–Si81": 2.53}, "stiff_vibrations_per_cm": [2452], "bonded_neighbours_Å": {"Si81": "N72 1.73, N64 1.73, N69 1.74, N104 1.75", "N104": "H114 1.01, H111 1.02, Si81 1.75", "F121": "H122 1.01", "H122": "F121 1.01"}, "bader_charges_e": {"Si81": 3.09, "N104": -1.67, "F121": -0.83, "H122": 0.72, "sum over the atoms from the gas": -0.11}, "gap_eV": {"r²SCAN+rVV10": 4.12, "HSE06-D3(BJ)": 4.75}, "dipole_e_Å": 0.36}, {"state": "the path's start", "is": "a minimum", "energy_eV": -0.67, "lengths_Å": {"Si79–F121": 3.71, "N67–H122": 2.82, "F121–H122": 1.0, "Si79–N67": 1.72}}, {"state": "the saddle", "is": "a saddle", "energy_eV": 0.93, "lengths_Å": {"Si79–F121": 2.17, "N67–H122": 1.15, "F121–H122": 1.3, "Si79–N67": 1.88}, "angles_deg": {"H122–F121–Si79": 66, "N67–Si79–F121": 70, "F121–H122–N67": 143, "Si79–N67–H122": 80}, "imaginary_wavenumber_per_cm": 382, "stiff_vibrations_per_cm": [1413, 1848], "bonded_neighbours_Å": {"N67": "H122 1.15, Si49 1.82, Si80 1.83, Si79 1.88", "Si79": "F119 1.58, F118 1.61, F121 2.17, N69 1.77, N67 1.88", "F121": "Si79 2.17", "H122": "N67 1.15"}, "bader_charges_e": {"N67": -2.15, "Si79": 3.16, "F121": -0.79, "H122": 0.57, "sum over the atoms from the gas": -0.22}, "gap_eV": {"r²SCAN+rVV10": 4.18, "HSE06-D3(BJ)": 4.9}, "dipole_e_Å": 0.18}, {"state": "the path's end", "is": "a minimum", "energy_eV": -1.12, "lengths_Å": {"Si79–F121": 1.66, "N67–H122": 1.01, "F121–H122": 1.94, "Si79–N67": 3.51}, "stiff_vibrations_per_cm": [3522], "bonded_neighbours_Å": {"N67": "H122 1.01, Si80 1.70, Si49 1.71", "Si79": "F118 1.61, F119 1.62, F121 1.66, N69 1.77, N104 1.96", "F121": "Si79 1.66", "H122": "N67 1.01"}, "bader_charges_e": {"N67": -2.01, "Si79": 3.23, "F121": -0.86, "H122": 0.47, "sum over the atoms from the gas": -0.39}, "gap_eV": {"r²SCAN+rVV10": 4.06, "HSE06-D3(BJ)": 4.68}, "dipole_e_Å": 0.4, "other_bonds_since_the_reactants": "Si79–N104 formed"}]}, "structures": {"about": "Positions in Å of the reacting groups and the atoms that hold them, with the vacuum along +z. The minima and saddles are r²SCAN+rVV10's. The slab is periodic in its plane, so two bonded atoms may be printed a cell apart.", "the path's start": "Si49 3.88 9.95 11.32; N67 2.99 8.99 12.49; N69 0.84 10.86 12.49; Si79 1.86 9.85 13.45; Si80 3.48 7.35 12.89; N104 -1.02 10.87 14.58; F118 2.64 10.83 14.45; F119 1.09 8.93 14.49; F121 5.41 9.78 14.51; H122 5.19 10.30 13.68", "the saddle": "Si49 3.95 10.02 11.31; N67 3.16 9.09 12.66; N69 0.91 10.83 12.50; Si79 1.98 10.10 13.71; Si80 3.49 7.30 12.89; N104 -0.99 10.85 14.58; F118 2.15 11.42 14.62; F119 1.24 9.06 14.64; F121 3.84 9.79 14.77; H122 3.85 9.32 13.56", "the path's end": "Si49 3.89 9.93 11.31; N67 3.13 8.89 12.44; N69 0.81 11.04 12.65; Si79 1.12 11.02 14.38; Si80 3.52 7.29 12.87; N104 -0.83 11.00 14.51; F118 1.10 12.42 15.19; F119 1.11 9.61 15.18; F121 2.78 11.01 14.34; H122 2.82 9.39 13.26"}, "run_times": ["search for the lowest product with the learned potential PET-MAD and D3(BJ), 2 runs (120 to 122 atoms): 518 to 697 s each on 16 vCPUs (AMD EPYC).", "relaxations with the learned potential PET-MAD and D3(BJ) (120 atoms): 278 s on 8 vCPUs (Intel Xeon).", "search for the step's paths with the learned potential PET-MAD and D3(BJ) (122 atoms): 2,648 s on 16 vCPUs (AMD EPYC).", "starts for a second search with the learned potential PET-MAD and D3(BJ) (122 atoms): 401 s on 8 vCPUs (AMD EPYC).", "searches for saddles and their ends with a learned potential, and not DFT (122 atoms): 41 s on one shared H100.", "single points on a second search's paths with the learned potential PET-MAD and D3(BJ) (122 atoms): 95 s on 4 vCPUs (Intel Xeon).", "first guesses at the step's saddles with the learned potential PET-MAD and D3(BJ) (122 atoms): 237 s on 16 vCPUs (Intel Xeon).", "relaxations with a learned potential, and not DFT (122 atoms): 46 s on one shared H100.", "checks of the proposed structures with the learned potential PET-MAD and D3(BJ) (122 atoms): 41 s on 8 vCPUs (AMD EPYC).", "search for adsorbed complexes with the learned potential PET-MAD and D3(BJ) (122 atoms): 659 s on 16 vCPUs (AMD EPYC).", "single points of a molecule or a capped cluster in HSE06-D3(BJ), ωB97M-V, r²SCAN+rVV10, in a triple-zeta basis, in PySCF, 4 runs (24 to 26 atoms): 135 to 194 s each on 16 vCPUs (AMD EPYC, Intel Xeon).", "single points of a molecule or a capped cluster in HSE06-D3(BJ), ωB97M-V, r²SCAN+rVV10, in a triple-zeta basis, in PySCF (2 atoms): 10 s on 8 vCPUs (AMD EPYC)."]}